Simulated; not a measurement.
{"formula": "Fe2GeO4", "space_group": "I4_1/a", "property": "lattice thermal conductivity", "of": {"temperature_K": 600}, "method": {"name": "the phonons' Boltzmann equation with three-phonon, four-phonon and isotope scattering but none by spins, and wave-like tunnelling between branches, on forces from r²SCAN+U", "program": "The DFT code, phono3py 4.13 and FourPhonon 1.3, with our own scripts for the force constants", "known_error": "In our test of r²SCAN near 300 K on 44 crystals that are bonded in three dimensions, it lay typically 13% above single crystals' measured values and 50% above polycrystals', and one in ten was off by a factor of 2. None of those was a metal or a magnet, or held hydrogen."}, "notes": ["Those differ slightly, which adds to the error of any difference between the runs, and can by itself fail a check.", "The conductivity is a mean over directions, for the perfect lattice as it is at 0 K, whether or not that survives to this temperature.", "The force constants were fitted to the forces in 50 randomly displaced supercells, with Born charges found by perturbation theory with PBEsol+U, on the crystal as relaxed in that, with a U of 3.5 eV on Fe.", "The strongest bonds set the cubic forces' share, which says little of a loosely held atom.", "The carriers' medians are weighted by the heat that each mode carries, and that of the free path needn't be the product of the other two. These medians follow whichever modes still carry the heat, so more scattering can raise them.", "Branches are counted from the lowest at each wavevector.", "The phonons' mesh has 490 wavevectors, and a listed mode's share of the heat is that of all its equivalent wavevectors together. The modes nearest Γ also stand for the longer waves that the mesh misses, so their shares, and those of the lowest frequencies, depend on the mesh.", "Tunnelling between branches is in the conductivity, and is left out of the shares of the heat and of the medians.", "The grains' walls are taken to scatter every phonon. The values by axis within one grain have the bulk crystal's tunnelling.", "The heat capacity and the diffusivity too are the vibrations' alone.", "Wavevectors q are in the reciprocal axes of the conventional cell.", "The remaining notes are on the crystal's structure and ground state.", "In our tests on oxides, the gap in r²SCAN with a U missed measured ones by 0.5 eV on average, and was about as often too wide as too narrow.", "r²SCAN+U can choose the wrong magnetic order, or give one to a crystal that really has none.", "With a U, an order of the d orbitals can distort a crystal far more than it really does."], "caution": "The crystal's structure or ground state is in some doubt; see the notes after the results.", "structure": {"origin_choice": 2, "cell": {"a": 5.953, "c": 8.469}, "sites": [["Fe", "8c", 0, 0, 0], ["Ge", "4b", 0, 0.25, 0.625], ["O", "16f", 0.0054, 0.0062, 0.7463]], "relaxed_in": "r²SCAN+U (U = 2.5 eV on Fe)", "starting_structure": "a measured one from the Crystallography Open Database"}, "values": {"conductivity_W_per_m_K": 6.6, "conductivity_by_axis_W_per_m_K": {"a": 6.7, "b": 6.7, "c": 6.3}, "isotopically_pure_conductivity_W_per_m_K": 6.6, "conductivity_in_100_nm_grains_W_per_m_K": 5.1, "conductivity_by_axis_within_one_100_nm_grain_W_per_m_K": {"a": 5.2, "b": 5.2, "c": 4.9}, "frequency_below_which_heat_is_carried_in_100_nm_grains_cm-1": {"50%": 105, "90%": 235}, "percent_of_heat_by_the_lowest_three_branches_in_100_nm_grains": 69, "lattice_thermal_diffusivity_mm2_per_s": 1.8, "isochoric_heat_capacity_MJ_per_m3_K": 3.59, "heat_carriers": {"median_free_path_nm": 18, "median_speed_km_per_s": 3.4, "median_lifetime_ps": 5.1, "percent_of_heat_capacity_that_carries_half_the_heat": 1.1}, "frequency_below_which_heat_is_carried_cm-1": {"50%": 87, "90%": 214}, "percent_of_heat_by_frequency_cm-1": {"0 to 50": 15, "50 to 100": 44, "100 to 150": 21, "150 to 200": 9, "200 to 250": 6, "250 to 300": 3, "over 300": 3}, "percent_of_heat_by_branch": {"1": 19, "2": 30, "3": 28, "4": 2, "5": 1, "6": 1, "7 to 42": 19}, "modes_that_carry_the_most_heat": [{"branch": 3, "at": "q = (1/7, 0, 0)", "equivalent_wavevectors": 4, "frequency_cm-1": 57, "speed_km_per_s": 7.0, "lifetime_ps": 19, "percent_of_heat": 6.6}, {"branch": 3, "at": "q = (1/7, 0, 1/5)", "equivalent_wavevectors": 8, "frequency_cm-1": 79, "speed_km_per_s": 6.9, "lifetime_ps": 11, "percent_of_heat": 6.2}, {"branch": 2, "at": "q = (1/7, 0, 0)", "equivalent_wavevectors": 4, "frequency_cm-1": 28, "speed_km_per_s": 3.6, "lifetime_ps": 33, "percent_of_heat": 3.0}, {"branch": 2, "at": "q = (1/7, 1/7, 1/5)", "equivalent_wavevectors": 8, "frequency_cm-1": 51, "speed_km_per_s": 3.6, "lifetime_ps": 19, "percent_of_heat": 2.8}, {"branch": 3, "at": "q = (1/7, 1/7, 1/5)", "equivalent_wavevectors": 8, "frequency_cm-1": 95, "speed_km_per_s": 6.5, "lifetime_ps": 5.7, "percent_of_heat": 2.7}, {"branch": 2, "at": "q = (1/7, 1/7, 0)", "equivalent_wavevectors": 4, "frequency_cm-1": 42, "speed_km_per_s": 3.6, "lifetime_ps": 27, "percent_of_heat": 2.1}, {"branch": 3, "at": "q = (0, 0, 1/5)", "equivalent_wavevectors": 2, "frequency_cm-1": 54, "speed_km_per_s": 6.8, "lifetime_ps": 11, "percent_of_heat": 1.8}, {"branch": 1, "at": "q = (0, 0, 1/5)", "equivalent_wavevectors": 2, "frequency_cm-1": 28, "speed_km_per_s": 3.5, "lifetime_ps": 38, "percent_of_heat": 1.7}], "heat_capacity_weighted_anharmonic_linewidth_percent_of_frequency": 3.9, "cubic_forces_at_classical_thermal_displacements_percent_of_harmonic": 25, "four_phonon_percent_of_heat_carrying_phonons_scattering": 7, "tunnelling_percent_of_conductivity": 12}, "ground_state": {"method": "r²SCAN+U", "program": "dft", "energy_above_hull_meV_per_atom": 0, "magnetic_order": "antiferromagnetic"}, "notes_on_the_results": {"notes": ["The forces are those of the antiferromagnetic state that was calculated, at 0 K. Its spins or orbitals then have less symmetry than the crystal, so the fit averages the force constants over their domains, and misses the harmonic forces by 7.9%. Heat that the spins carry is left out, and so is their scattering of phonons. That scattering would lower the lattice's part, above all where the spins are disordered. In our test at 300 K, MnF₂, MnO and MnTe, and NiO and Fe₂O₃ with a U, came out at 0.7 to 1.4 times their measured conductivities, but Cr₂O₃ at 3.4 times.", "The conductivity would be 6% higher without four-phonon scattering, and 1% higher in the relaxation-time approximation.", "Our own correction for the longest sound waves, which phono3py's mesh samples poorly, gives 12% of the conductivity.", "Tunnelling isn't calculated again for the mean values without four-phonon scattering, with one isotope of each element and in grains, but is held at 0.80 W/(m K).", "By the fitted force constants, the lowest optical mode at Γ is 146 cm⁻¹, with 93% of its kinetic energy on Fe; and the lowest mode of the waves that double the cell, at q = (1/2, 0, 1/2), is 104 cm⁻¹, with 40% of its kinetic energy on Ge, 37% on Fe and 23% on O.", "A separate calculation of its harmonic spectrum, by frozen waves, found no imaginary mode at its own wavevectors.", "The remaining notes are on the crystal's structure and ground state.", "The crystal's structure is within 0.1 Å of space group Fd-3m.", "The crystal's relaxation began in space group Fd-3m with 14 atoms in the primitive cell, and didn't keep that symmetry.", "Learned potentials relaxed some other structures of this formula and put them higher, and DFT didn't calculate them, so one may still be lower.", "The lowest calculated mixture of competing phases rests on the fitted energy of Fe, with which that metal's compounds are usually off by 0.1 eV for each of its atoms, and seldom by over 0.3. Alloys and other metal-rich compounds of Fe are left out in r²SCAN+U, and one of them might lower the mixture."]}, "run_times": {"this_property": ["Drawing of randomly displaced supercells: 3 s on 4 vCPUs (AMD EPYC).", "r²SCAN+U single point, 48 runs (spin-polarised): from 86 s (84 atoms, 2×2×2 k-mesh) to 20 min (140 atoms, 12 k-points) on 16 vCPUs (AMD EPYC), summing to 5.0 h.", "r²SCAN+U single point, 5 runs (140 atoms, spin-polarised): from 12 s (2×2×2 k-mesh) to 24 s (6 k-points) on one H100 GPU, summing to 1.7 min.", "r²SCAN+U single point, with its SCF unconverged (140 atoms, 2×2×2 k-mesh, spin-polarised): 40 min on 16 vCPUs (AMD EPYC).", "r²SCAN+U single point (140 atoms, 2×2×2 k-mesh, spin-polarised): 6.5 h on 32 vCPUs (Intel Xeon).", "PBEsol+U single point, 2 runs (28 atoms, 32 k-points, spin-polarised): 22 to 35 s each on 4 vCPUs (AMD EPYC).", "PBEsol+U search for the lowest filling of the orbitals (28 atoms, 8 k-points, spin-polarised, light settings): 60 s on 4 vCPUs (AMD EPYC).", "PBEsol+U relaxation, 2 runs (28 atoms, spin-polarised): 30 s (32 k-points, 7 steps) and 46 s (150 k-points, 2 steps) on 16 vCPUs (AMD EPYC).", "PBEsol+U single point with band energies, 2 runs (28 atoms, 150 k-points, spin-polarised): 56 s (bands at 77 k-points) and 58 s (bands at 33 k-points) on 16 vCPUs (AMD EPYC).", "PBEsol+U DFPT permittivity and Born charges with their ground state (28 atoms, 72 k-points, 288-point k-mesh for the field's response in a reduced basis, spin-polarised): 8.3 min on 32 vCPUs (AMD EPYC).", "phono3py and FourPhonon, phonon Boltzmann transport with three-phonon scattering and randomly sampled four-phonon processes, after a fit of force constants to given forces (14 atoms, 490 three-phonon q-points): 4.6 min on 16 vCPUs (Intel Xeon).", "Together these used 306 vCPU-hours and 1.7 min of an H100."]}}